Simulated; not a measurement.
{"formula": "LuB2", "space_group": "P6/mmm", "property": "plasma frequency and Fermi velocity", "method": {"name": "r²SCAN", "program": "The DFT code and BoltzTraP2 26.3.1", "known_error": "In our tests on 28 metals, its plasma frequencies missed the measured ones by 13% in the median and were mostly too high, most of all in the magnets Fe and FeSn, at 1.7 and 2.6 times the measured."}, "notes": ["BoltzTraP2 interpolated the bands from 440 irreducible k-points. The sums over the Fermi surface are at 300 K, without spin–orbit coupling. The plasma frequency is Drude's, unscreened. All electrons are taken to have one mean free path λ, which isn't calculated. Correlations that make electrons heavier are left out."], "values": {"plasma_frequency_eV": 5.84, "rms_fermi_velocity_1e5_m_per_s": 7.45, "resistivity_times_mean_free_path_1e-16_ohm_m2": 10.9, "lowest_plasma_frequency_eV": 5.67, "highest_plasma_frequency_eV": 5.93, "resistivity_times_mean_free_path_along_best_axis_1e-16_ohm_m2": 10.3, "resistivity_times_mean_free_path_along_worst_axis_1e-16_ohm_m2": 12.4}, "structure": {"cell": {"a": 3.23, "c": 3.691}, "sites": [["Lu", "1a", 0, 0, 0], ["B", "2d", "1/3", "2/3", 0.5]], "relaxed_in": "r²SCAN", "starting_structure": "a measured one from the Crystallography Open Database"}, "ground_state": {"method": "r²SCAN", "program": "dft", "energy_above_hull_meV_per_atom": 0, "magnetic_order": "none"}, "notes_on_the_results": {"notes": ["The plasma frequency is 5.93 eV in the ab plane and 5.67 along c, with a root mean square of 5.84.", "The resistivity times λ is 10.3 × 10⁻¹⁶ Ω m² in the ab plane and 12.4 along c, with a harmonic mean of 10.9."]}, "run_times": {"this_property": ["r²SCAN single point with band energies, 3 runs (3 atoms, 1,584 k-points): from 5 s (bands at 168 k-points) to 7 s (bands at 320 k-points) on 4 vCPUs (AMD EPYC), summing to 17 s.", "BoltzTraP2, band interpolation and Boltzmann transport, 2 runs (3 atoms, 3 bands): 7 s (168 irreducible k-points) and 8 s (440 irreducible k-points) on 4 vCPUs (AMD EPYC).", "Together these used 2.1 vCPU-minutes."]}}